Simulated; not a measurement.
{"material": "amorphous SiO₂/largely crystalline HfO₂ with an oxide layer of C, at 3.6×10¹⁴ cations/cm²", "family": "thinner and thicker dipole layers between amorphous silica and largely crystalline hafnia", "design": {"dopant": "C", "codopant": null, "share": 50, "cations": 4}, "added_cations_1e14_per_cm2": {"C": 3.63}, "method": "Learned potentials made this structure. NEP89 quenched the two films, and PET-MAD relaxed them, and then, with every mass set to 25 u, melted the middle of the stack at 5000 K, held it at 3200 K for 4.5 ps, cooled it to 1400 K in 9 ps and then to 100 K, and relaxed it. r²SCAN at 500 eV (PAW, Γ point, dipole correction) then relaxed it for up to 12 steps, towards 0.12 eV/Å. Atoms tagged 0 stayed where the potentials put them, and those tagged 2 moved as one body. The undoped stacks' and crystalline oxides' values were calculated beforehand in the DFT code, with the same PAW files. A threshold shift is the vacuum step of a blank, which is the same stack with a layer of HfO₂, less this stack's. In trials with C alone, at eight cations a cell, no chain of bonds joined the silica to the hafnia in 12 of 16 cells. The shift of such a cell is that of two separate faces with the oxide between them, and not of a bonded gate stack. About half of the carbon was free CO₂. The blank's layer has as many cations as this one. What HSE06 adds to the blank is taken from a blank with eight. No cell was tested for whether bonds still join the silica to the hafnia.", "check_against_measurements": "At this dose the method failed its check. With La, Al and Y, mean shifts from the blank were 0.165 V off, where predicting no shift gives 0.166, though the three came out in the measured order. From the stack with no layer, which wasn't the check's zero, they were 0.05 V off. The measured values were interpolated or scaled from other doses, and the other elements and quantities are unchecked at this one. No measured shift was compared for C.", "limits": "There is no silicon channel, gate metal or fixed charge, and the layer was put at the interface by hand. The potentials have no explicit long-range electrostatics. PET-MAD's energies favour large dipoles more than r²SCAN's do, so it probably exaggerates differences between layers. The slab's free faces can set its gap. The melt's height is fixed by an assumed volume for each oxide, which the added thickness mostly repeats.", "note": "This is one small glass. Its step scatters from glass to glass by 0.6 to 1.2 V, depending on the layer, so only the mean of many is a prediction. A state's shares are as the DFT code divides it among the atoms, and another division would give other shares.", "zero_of_the_shifts": "The blank only adds HfO₂ to HfO₂, which should shift nothing, yet its vacuum step lies 0.21 ± 0.05 V from that of the stack with no layer, for an unknown cause. So the zero of these shifts is unsure by about that much, and those from the blank were mostly more negative than the measured ones.", "r2SCAN": {"vacuum_step_hafnia_less_silica_eV": -1.746, "slab_gap_eV": 4.06, "highest_filled_state_shares": {"O": 0.95, "Si": 0.0, "Hf": 0.05, "C": 0.0}, "lowest_empty_state_shares": {"O": 0.4, "Si": 0.0, "Hf": 0.59, "C": 0.01}, "threshold_shift_V": 1.421, "largest_force_left_eV_per_angstrom": 1.873, "dopants": {"C": {"effective_coordination_number": 2.15, "oxygen_bond_angstrom": 1.194, "share_of_its_oxygens_on_Si": 0.0, "share_of_its_oxygens_on_Hf": 0.33}}, "Si_O_Si_bridges": 47, "oxygens_on_one_Si": 2, "O_O_bonds": 0}, "structure_from_the_learned_potentials": {"cell_angstrom": [10.5, 10.5, 29.0], "elements": "O Si O O O O Si O O O Si O O O Si O O Si O Si O Si O O O Si O Si Si O Si Si O O O O Si O O O O O Si O O O O O Si Si Si Si O O O O O O O O Si O O Si Si Si O O Si O Si O Hf O O O Hf Hf Hf O O O Hf Hf O O O Hf Hf O O Hf O O O O Hf O O Hf Hf Hf O O O O O O Hf O Hf O O O O O Hf O Hf Hf O Hf O Hf O O O O O O Hf O Hf O O O O O Hf Hf O O O O O O O C C O O O C O O C", "tags": "101011110110010110111010100010111101110000100001001010100100000101101100222222211122122112121111122112221122211121212121212121212211221212111211111111111111", "positions_angstrom": [[7.658, 2.333, 13.687], [9.276, 6.598, 9.038], [1.41, 10.416, 10.837], [2.996, 5.014, 5.321], [8.28, 2.656, 11.061], [8.649, 8.604, 12.154], [0.045, 5.045, 12.553], [9.76, 0.431, 12.349], [1.563, 6.036, 7.052], [8.599, 6.406, 10.48], [0.778, 0.886, 12.02], [9.256, 2.443, 7.606], [2.486, 1.594, 9.045], [7.585, 10.32, 13.882], [8.118, 1.306, 7.494], [7.374, 0.192, 11.269], [4.346, 5.502, 12.4], [5.619, 5.34, 8.592], [3.705, 0.764, 11.34], [2.797, 0.347, 10.086], [9.534, 3.892, 13.096], [3.418, 9.474, 7.575], [3.738, 3.045, 12.685], [8.483, 7.932, 8.52], [5.331, 1.109, 13.369], [4.455, 5.193, 6.024], [5.246, 6.572, 5.662], [1.819, 4.564, 6.388], [6.702, 1.168, 14.255], [4.248, 5.209, 7.682], [4.636, 1.816, 12.098], [1.094, 3.668, 10.407], [1.652, 4.914, 13.033], [0.138, 4.857, 10.959], [0.328, 7.123, 8.984], [6.79, 6.808, 12.229], [8.351, 10.15, 12.443], [2.613, 4.224, 10.681], [0.644, 3.569, 8.893], [4.739, 2.2, 7.738], [10.146, 8.079, 6.61], [4.772, 8.794, 6.999], [8.406, 7.043, 11.952], [6.522, 4.073, 8.073], [7.016, 1.912, 6.46], [3.622, 9.763, 9.178], [6.17, 6.789, 8.12], [5.733, 2.216, 10.946], [5.922, 2.996, 6.982], [5.887, 7.631, 6.746], [7.172, 1.595, 10.487], [8.675, 8.676, 7.094], [1.546, 0.921, 13.441], [8.685, 10.321, 7.143], [0.835, 2.362, 11.321], [0.257, 4.085, 6.285], [2.465, 3.141, 6.91], [9.65, 6.388, 12.831], [2.119, 8.528, 7.428], [7.323, 1.287, 8.909], [10.026, 3.853, 7.739], [3.101, 0.407, 6.842], [5.366, 3.873, 5.722], [5.882, 5.505, 11.793], [0.922, 7.451, 7.491], [8.109, 3.34, 12.541], [6.849, 4.358, 12.398], [9.201, 5.213, 8.139], [3.074, 4.464, 12.238], [5.612, 5.35, 10.197], [3.167, 1.871, 7.59], [7.318, 8.254, 6.256], [9.708, 2.402, 22.149], [8.353, 9.406, 23.61], [3.102, 5.902, 23.62], [8.352, 5.901, 23.611], [9.72, 5.901, 22.143], [7.051, 4.149, 23.249], [9.72, 9.403, 22.141], [9.535, 5.884, 20.011], [4.106, 4.051, 17.992], [6.356, 1.492, 15.784], [1.806, 7.651, 23.25], [7.057, 7.652, 23.241], [1.276, 3.908, 18.611], [8.294, 0.666, 21.659], [5.903, 2.404, 23.678], [10.484, 2.436, 18.04], [8.338, 7.735, 19.544], [3.044, 4.144, 21.669], [6.557, 4.054, 17.623], [1.798, 0.654, 23.257], [9.357, 4.261, 17.925], [4.251, 9.34, 20.083], [3.764, 7.203, 17.695], [9.305, 0.641, 17.944], [1.805, 1.188, 15.395], [0.65, 2.402, 23.679], [5.573, 4.15, 21.865], [5.065, 2.294, 17.079], [2.96, 4.222, 19.593], [4.468, 5.902, 22.147], [0.324, 4.149, 21.866], [5.912, 5.907, 23.669], [1.882, 9.139, 19.148], [9.406, 2.46, 19.938], [3.056, 7.654, 21.665], [5.572, 0.656, 21.865], [4.456, 2.403, 22.156], [1.343, 1.066, 18.718], [3.155, 0.528, 19.497], [4.375, 5.852, 19.908], [5.913, 9.4, 23.671], [3.81, 8.347, 11.881], [5.583, 7.654, 21.853], [1.592, 8.036, 14.06], [7.051, 0.655, 23.248], [7.185, 9.281, 19.12], [4.467, 9.404, 22.149], [0.277, 9.683, 18.083], [3.094, 2.405, 23.638], [3.125, 7.699, 19.612], [8.295, 4.143, 21.661], [7.926, 3.992, 19.329], [0.661, 5.906, 23.674], [3.5, 2.05, 15.912], [3.102, 9.405, 23.621], [3.755, 2.414, 20.089], [0.324, 0.656, 21.866], [3.043, 0.666, 21.67], [5.435, 5.602, 18.001], [6.063, 9.322, 16.21], [1.799, 4.149, 23.256], [8.344, 2.404, 23.629], [1.795, 6.137, 19.637], [0.335, 7.653, 21.856], [4.478, 0.768, 18.106], [8.308, 7.654, 21.656], [8.037, 0.57, 19.538], [0.256, 5.787, 18.397], [9.585, 9.462, 20.04], [0.66, 9.399, 23.672], [6.928, 2.202, 19.306], [1.188, 10.056, 16.377], [10.153, 7.723, 15.288], [3.884, 5.794, 16.046], [0.476, 2.37, 16.138], [0.622, 7.884, 14.674], [3.1, 6.408, 16.783], [4.608, 8.371, 14.055], [9.869, 7.704, 18.107], [7.051, 6.068, 19.185], [4.204, 8.358, 12.968], [6.489, 7.077, 16.566], [1.833, 6.347, 16.858], [6.266, 8.215, 16.368]]}, "structure_after_r2SCAN": {"cell_angstrom": [10.5, 10.5, 29.0], "elements": "O Si O O O O Si O O O Si O O O Si O O Si O Si O Si O O O Si O Si Si O Si Si O O O O Si O O O O O Si O O O O O Si Si Si Si O O O O O O O O Si O O Si Si Si O O Si O Si O Hf O O O Hf Hf Hf O O O Hf Hf O O O Hf Hf O O Hf O O O O Hf O O Hf Hf Hf O O O O O O Hf O Hf O O O O O Hf O Hf Hf O Hf O Hf O O O O O O Hf O Hf O O O O O Hf Hf O O O O O O O C C O O O C O O C", "tags": "101011110110010110111010100010111101110000100001001010100100000101101100222222211122122112121111122112221122211121212121212121212211221212111211111111111111", "positions_angstrom": [[7.558, 2.226, 13.764], [9.276, 6.598, 9.038], [1.328, 10.35, 10.665], [2.996, 5.014, 5.321], [8.204, 2.551, 11.134], [8.654, 8.482, 12.036], [-0.033, 4.919, 12.596], [9.699, 0.34, 12.202], [1.563, 6.036, 7.052], [8.567, 6.325, 10.447], [0.726, 0.759, 11.898], [9.256, 2.443, 7.606], [2.486, 1.594, 9.045], [7.596, 10.157, 13.738], [8.118, 1.306, 7.494], [7.297, 0.076, 11.172], [4.293, 5.437, 12.412], [5.619, 5.34, 8.592], [3.623, 0.672, 11.356], [2.758, 0.323, 10.049], [9.471, 3.757, 13.157], [3.418, 9.474, 7.575], [3.701, 2.963, 12.697], [8.483, 7.932, 8.52], [5.307, 0.98, 13.32], [4.455, 5.193, 6.024], [5.246, 6.572, 5.662], [1.819, 4.564, 6.388], [6.682, 0.935, 14.193], [4.248, 5.209, 7.682], [4.577, 1.728, 12.094], [1.058, 3.608, 10.423], [1.58, 4.828, 13.061], [0.057, 4.748, 11.004], [0.328, 7.123, 8.984], [6.742, 6.725, 12.23], [8.32, 10.023, 12.291], [2.562, 4.176, 10.722], [0.644, 3.569, 8.893], [4.739, 2.2, 7.738], [10.146, 8.079, 6.61], [4.772, 8.794, 6.999], [8.345, 6.925, 11.92], [6.522, 4.073, 8.073], [7.016, 1.912, 6.46], [3.622, 9.763, 9.178], [6.17, 6.789, 8.12], [5.658, 2.128, 10.927], [5.922, 2.996, 6.982], [5.887, 7.631, 6.746], [7.109, 1.531, 10.482], [8.675, 8.676, 7.094], [1.556, 0.596, 13.261], [8.685, 10.321, 7.143], [0.812, 2.278, 11.311], [0.257, 4.085, 6.285], [2.465, 3.141, 6.91], [9.506, 6.23, 12.867], [2.119, 8.528, 7.428], [7.323, 1.287, 8.909], [10.026, 3.853, 7.739], [3.101, 0.407, 6.842], [5.366, 3.873, 5.722], [5.824, 5.426, 11.805], [0.922, 7.451, 7.491], [8.028, 3.231, 12.613], [6.782, 4.271, 12.43], [9.201, 5.213, 8.139], [3.021, 4.392, 12.284], [5.58, 5.313, 10.2], [3.167, 1.871, 7.59], [7.318, 8.254, 6.256], [9.672, 1.564, 21.852], [8.317, 8.568, 23.313], [3.066, 5.063, 23.323], [8.317, 5.063, 23.314], [9.685, 5.062, 21.846], [7.015, 3.311, 22.952], [9.685, 8.565, 21.844], [9.507, 5.035, 19.721], [4.075, 3.405, 17.685], [6.397, 0.94, 15.759], [1.77, 6.813, 22.953], [7.022, 6.814, 22.944], [1.244, 3.048, 18.38], [8.258, -0.172, 21.362], [5.867, 1.566, 23.381], [10.46, 1.592, 17.762], [8.357, 6.928, 19.243], [3.009, 3.306, 21.372], [6.532, 3.333, 17.469], [1.762, -0.184, 22.96], [9.324, 3.416, 17.648], [4.202, 8.47, 19.795], [3.717, 6.27, 17.405], [9.288, -0.197, 17.628], [1.958, 0.478, 15.196], [0.614, 1.564, 23.382], [5.538, 3.311, 21.568], [5.093, 1.55, 17.103], [2.936, 3.412, 19.297], [4.432, 5.064, 21.85], [0.289, 3.311, 21.57], [5.877, 5.069, 23.372], [1.84, 8.29, 18.814], [9.338, 1.608, 19.65], [3.021, 6.816, 21.368], [5.536, -0.182, 21.568], [4.42, 1.565, 21.859], [1.283, 0.215, 18.481], [3.123, -0.34, 19.197], [4.355, 5.061, 19.669], [5.878, 8.562, 23.374], [2.935, 8.127, 11.703], [5.547, 6.815, 21.556], [0.569, 8.27, 13.653], [7.015, -0.184, 22.951], [7.177, 8.445, 18.792], [4.432, 8.565, 21.852], [0.267, 8.856, 17.713], [3.058, 1.567, 23.341], [3.048, 6.859, 19.31], [8.259, 3.305, 21.364], [7.914, 3.184, 19.067], [0.625, 5.067, 23.377], [3.567, 1.37, 15.84], [3.066, 8.567, 23.324], [3.778, 1.595, 19.732], [0.288, -0.182, 21.569], [3.007, -0.173, 21.373], [5.442, 4.912, 17.842], [5.899, 8.472, 15.503], [1.764, 3.311, 22.959], [8.309, 1.566, 23.332], [1.757, 5.278, 19.389], [0.299, 6.814, 21.559], [4.457, -0.161, 17.846], [8.272, 6.816, 21.359], [8.017, -0.269, 19.221], [0.243, 4.928, 18.108], [9.554, 8.632, 19.745], [0.624, 8.561, 23.375], [6.866, 1.342, 18.911], [1.326, 9.31, 16.137], [9.436, 8.089, 15.3], [3.644, 5.158, 15.482], [0.55, 1.576, 15.912], [-0.233, 8.178, 14.482], [2.976, 5.614, 16.399], [3.437, 8.962, 13.846], [9.866, 6.849, 17.81], [7.033, 5.285, 19.018], [3.185, 8.547, 12.769], [6.449, 6.395, 16.391], [1.707, 5.55, 16.615], [6.151, 7.451, 15.94]]}, "run_times": ["melt and quench of 2 cells with the learned potential PET-MAD, 64 runs (156 atoms): 2,138 to 4,787 s each on 4 vCPUs (AMD EPYC, Intel Xeon).", "r²SCAN relaxation, 121 runs (156 atoms): 128 to 679 s each on 16 vCPUs (AMD EPYC, Intel Xeon).", "HSE06 single point, 3 runs (156 atoms): 426 to 552 s each on 16 vCPUs (AMD EPYC)."]}